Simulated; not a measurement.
{"formula": "InSnSe2", "space_group": "R-3m", "property": "orbital make-up of the electronic states", "method": {"name": "r²SCAN+rVV10, with Löwdin's projections of the states", "program": "our DFT code", "known_error": "In our tests on 61 crystals, our DFT code and VASP agreed within 0.05 eV on a centre and 1 point on a share nine times in ten, but another choice of orbitals often changes a share by 10 to 60% of itself, and typically moves a centre by 0.1 eV, or by 0.3 for an early metal's d and 0.7 for a metal's p."}, "notes": ["Our DFT code projects the states on free atoms' orbitals, made orthogonal by Löwdin's method, and our own script averages over energy, so counts and shares are approximate.", "A shell's centre is the mean energy of the middle 80% of its filled states, over all its element's atoms, and its marks are the means around their 10% and 90% points. Its count includes its share of the bonds, so a formally empty shell has one too.", "Energies are from the Fermi level, and states are counted down to −17 eV. A shell may have gaps between its marks, so its centre is a mean and needn't be a level. Weight in a distant band can pull a mark far out, and the centre too.", "Densities of states are of both spins, and are converged to about 5%, except beside narrow peaks and in dips. Those at the Fermi level are averaged over about 0.1 eV, so beside a steep edge they take in its tail.", "The rest of the states lies in shells that aren't named, such as most elements' outer s, or in no orbital, as between the atoms.", "These states are calculated without spin–orbit coupling, which would split In 5p, Se 4p and Sn 5p."], "values": {"filled_shells": {"In 5s": {"electrons_per_atom": 1.4, "centre_eV": -4.46, "lower_mark_eV": -8.3, "upper_mark_eV": -0.3}, "In 5p": {"electrons_per_atom": 1.4, "centre_eV": null, "lower_mark_eV": null, "upper_mark_eV": -1.7}, "Sn 5s": {"electrons_per_atom": 1.8, "centre_eV": -6.3, "lower_mark_eV": -9.0, "upper_mark_eV": -1.2}, "Sn 5p": {"electrons_per_atom": 1.8, "centre_eV": null, "lower_mark_eV": null, "upper_mark_eV": -0.9}, "Se 4p": {"electrons_per_atom": 4.5, "centre_eV": -3.67, "lower_mark_eV": -6.8, "upper_mark_eV": -1.6}}, "states_at_the_fermi_level_per_eV_per_atom": 0.46, "mean_states_per_eV_per_atom_in_ranges_from_the_fermi_level": {"−1.5 to 0 eV": 0.32, "−0.3 to 0 eV": 0.44, "0 to 0.3 eV": 0.43, "0 to 1.5 eV": 0.22}, "shares_at_the_fermi_level_percent": {"Se 4p": 34, "In 5s": 31, "Sn 5p": 19, "In 5p": 5, "Sn 5s": 5, "the rest": 6}, "states_at_the_fermi_level_per_eV_per_atom_of_its_element": {"In 5s": 0.57, "In 5p": 0.091, "Sn 5s": 0.083, "Sn 5p": 0.35, "Se 4p": 0.31}}, "structure": {"cell": {"a": 4.161, "c": 20.591}, "sites": [["In", "3a", 0, 0, 0], ["Sn", "3b", 0, 0, 0.5], ["Se", "6c", 0, 0, 0.2513]], "relaxed_in": "r²SCAN+rVV10", "starting_structure": "a calculated one from the Alexandria database"}, "ground_state": {"method": "r²SCAN+rVV10", "program": "our DFT code", "energy_above_hull_meV_per_atom": 93, "magnetic_order": "none"}, "notes_on_the_results": {"notes": ["Part of In 5p lies far down, among the s bands, which pull its lower mark down to −14.0 eV, and can pull its centre too, which comes out at −6.03 eV, so neither is given as a value.", "Part of Sn 5p lies far down, among the s bands, which pull its lower mark down to −12.6 eV, and can pull its centre too, which comes out at −4.56 eV, so neither is given as a value.", "Within 1.5 eV of the Fermi level the density of states, per eV and atom and averaged over about 0.1 eV, is highest (0.47) at −0.05 eV. It stays above half of that from −0.47 to +0.62 eV. Within 1.5 eV of the Fermi level it is lowest (0.012) at +0.90 eV."]}, "run_times": {"this_property": ["Our DFT code, r²SCAN+rVV10 single point with density of states (4 atoms, 10×10×10 k-mesh, 19×19×19 k-mesh for the density of states): 21 s on 16 vCPUs (Intel Xeon)."]}}